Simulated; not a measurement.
{"formula": "Ba3P2Se8", "space_group": "P2_1/c", "property": "point defect", "of": {"defect": "interstitial Li"}, "method": {"name": "r²SCAN+rVV10 supercell at one k-point, searched from several starting structures in PBEsol, corrected for its size, and set against HSE06's band edges", "program": "VASP 6.6.1, with our DFT code for the band edges and the permittivity, and pydefect 0.10.1 for the correction"}, "notes": ["Charges from +1 to −1 were calculated, in a supercell of 104 atoms whose images lie 13.8 Å apart. There, at one mean-value k-point, away from Γ, VASP relaxed six defect structures with PBEsol, and then, with r²SCAN+rVV10, the best at each charge that the defect held. A relaxation stops, often at its first step in the second functional, once it is predicted to gain under 4 meV more in the first or 8 meV in the second, and that gain is counted. One that runs out of steps may have up to 50 meV left. The size correction (after Kumagai and Oba) uses a static permittivity of 11.2 to 13.6 by axis.", "Only its likeliest places were calculated, so a lower one may have been missed. Only the nearest neighbours are listed, so longer bonds may be left out.", "The remaining notes are on the crystal's structure and ground state.", "The gap in r²SCAN+rVV10 is typically 20 to 30% too narrow, by our tests."], "caution": "Some of these results are doubtful; see the notes after them.", "values": {"host_band_gap_eV": 2.04, "stable_charges": [1, 0], "further_charges_may_be_stable": true, "transition_levels": [{"charges": "+1/0", "above_valence_band_eV": null, "below_conduction_band_eV": null}], "formation_energy_with_fermi_level_at_valence_band_top_eV": {"+1": -0.58, "0": null}, "formation_energy_with_fermi_level_in_mid_gap_eV": 0.44, "growth_for_these_energies": {"favours_the_defect": "most", "chemical_potentials_from_elements_at_0_K_eV": {"Li": -2.06}, "in_equilibrium_with": ["the phases into which the crystal would decompose, in its place", "solid BaSe from the Materials Project", "solid BaSe₃ from the Materials Project", "solid Li₂Se from the Materials Project"]}}, "structure": {"cell": {"a": 18.019, "b": 6.888, "c": 12.241, "beta": 89.69}, "sites": [["Ba", "4e", 0.0783, 0.0083, 0.1478], ["Ba", "4e", 0.2545, 0.0682, 0.4719], ["Ba", "4e", 0.4231, 0.516, 0.3271], ["P", "4e", 0.1389, 0.5459, 0.3326], ["P", "4e", 0.3619, 0.0206, 0.1673], ["Se", "4e", 0.0695, 0.716, 0.8975], ["Se", "4e", 0.0908, 0.2309, 0.8927], ["Se", "4e", 0.1248, 0.5472, 0.1537], ["Se", "4e", 0.2486, 0.5856, 0.409], ["Se", "4e", 0.2513, 0.1429, 0.2005], ["Se", "4e", 0.3781, 0.7345, 0.0913], ["Se", "4e", 0.4199, 0.0098, 0.326], ["Se", "4e", 0.421, 0.2345, 0.0646]], "relaxed_in": "r²SCAN+rVV10", "starting_structure": "a calculated one from the Materials Project"}, "ground_state": {"method": "r²SCAN+rVV10", "program": "our DFT code", "energy_above_hull_meV_per_atom": 7, "magnetic_order": "none"}, "notes_on_the_results": {"notes": ["Aligned by the mean electrostatic potential, HSE06's valence-band top lies 0.31 eV below r²SCAN+rVV10's, and its conduction-band bottom 0.25 eV above r²SCAN+rVV10's, whose gap is 1.48 eV with the supercell's settings. Unless it is said below, a deep level stays put while those edges move, so its depth changes by that edge's shift.", "The level (+1/0) isn't settled: at a charge of 0, the search for a trapped electron found only one that has at most a quarter of its orbital on any one atom, and whose depth this method can't give. It isn't known whether the defect can turn negative.", "At a charge of +1, it has 4 Se at 2.55 to 2.59 Å and 2 P at 2.82 to 2.86 Å.", "These energies put the crystal 7 meV per atom above its competing phases of other formulas, which is within the functional's error, so it is taken as level with them, which narrows the chemical potentials' range or fixes them. From its element at 0 K, whatever else that would form, it costs 2.06 eV less.", "These further numbers aren't settled. At a charge of 0 the search for a trapped electron found one that is bound by 0.22 eV, but only 18% of it lies on its leading atom. The distortion that traps the electron costs 0.39 eV, so that its light would peak at 1.42 eV.", "These numbers aren't settled, and are only for information. With the Fermi level at the valence-band top, the formation energy came out at 1.39 eV or less at a charge of 0. A bound isn't a run's energy, but that of the next charge with a weakly bound carrier added.", "With the Fermi level less than 0.58 eV above the valence-band top its energy is below zero, so it would form until it had pushed the Fermi level back.", "The remaining notes are on the crystal's structure and ground state.", "Learned potentials relaxed some other structures of this formula and put them higher, and DFT didn't calculate them, so one may still be lower."], "on_the_method": {"known_error": "This sort of defect wasn't checked systematically, but donors' levels deeper than 0.1 eV were 0.4 eV from measured ones on average, and anion vacancies' 0.6 eV; formation energies were 0.5 eV off for Schottky and Frenkel pairs, nearly all in halides, and a like calculation of neutral oxygen vacancies was 0.8 eV off."}}, "run_times": {"this_property": ["Our DFT code, r²SCAN single point, 2 runs (52 atoms): 12 s (8 k-points) and 31 s (30 k-points) on 16 vCPUs (AMD EPYC).", "Our DFT code, r²SCAN single point with band energies, 3 runs (52 atoms): from 19 s (8 k-points, bands at 5 k-points) to 51 s (8 k-points, bands at 32 k-points) on 16 vCPUs (AMD EPYC), summing to 1.7 min.", "Our DFT code, HSE06 single point (52 atoms, 4 k-points): 7.3 min on 32 vCPUs (AMD EPYC).", "Our DFT code, r²SCAN DFPT Γ-point phonons, permittivity and Born charges with their ground state (52 atoms, 12 k-points, further k-points of its own for the field's response): 15 min on 16 vCPUs (AMD EPYC).", "pydefect, finite-size charge corrections, 10 runs: 2 to 4 s each on 4 vCPUs, summing to 25 s.", "Its runs, timed or not, include those on the perfect crystal, and any on an element, but not those behind its hull of competing phases."]}}